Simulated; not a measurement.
{"formula": "Ca3Ni4Si4N3", "space_group": "I4/mmm", "property": "plasma frequency and Fermi velocity", "method": {"name": "r²SCAN", "program": "The DFT code and BoltzTraP2 26.3.1", "known_error": "In our tests on 28 metals, its plasma frequencies missed the measured ones by 13% in the median and were mostly too high, most of all in the magnets Fe and FeSn, at 1.7 and 2.6 times the measured."}, "notes": ["BoltzTraP2 interpolated the bands from 1872 irreducible k-points. The sums over the Fermi surface are at 300 K, without spin–orbit coupling. The plasma frequency is Drude's, unscreened. All electrons are taken to have one mean free path λ, which isn't calculated. Correlations that make electrons heavier are left out."], "structure": {"cell": {"a": 3.629, "c": 29.314}, "sites": [["Ca", "2a", 0, 0, 0], ["Ca", "4e", 0, 0, 0.2901], ["Ni", "8g", 0, 0.5, 0.1039], ["Si", "4e", 0, 0, 0.1513], ["Si", "4e", 0, 0, 0.4411], ["N", "2b", 0, 0, 0.5], ["N", "4e", 0, 0, 0.2088]], "relaxed_in": "r²SCAN", "starting_structure": "a calculated one, made by putting other elements into a structure from the Materials Project or the Crystallography Open Database and relaxing it with the learned potential PET-OMat"}, "values": {"plasma_frequency_eV": 2.66, "rms_fermi_velocity_1e5_m_per_s": 3.75, "resistivity_times_mean_free_path_1e-16_ohm_m2": 29.4, "lowest_plasma_frequency_eV": 1.41, "highest_plasma_frequency_eV": 3.11, "resistivity_times_mean_free_path_along_best_axis_1e-16_ohm_m2": 22.3, "resistivity_times_mean_free_path_along_worst_axis_1e-16_ohm_m2": 83.2}, "ground_state": {"method": "r²SCAN", "program": "dft", "energy_above_hull_meV_per_atom": 31, "magnetic_order": "none"}, "notes_on_the_results": {"notes": ["The plasma frequency is 3.11 eV in the ab plane and 1.41 along c, with a root mean square of 2.66. On their own k-mesh, these sums have 0.27 states per eV and atom at the Fermi level.", "The resistivity times λ is 22.3 × 10⁻¹⁶ Ω m² in the ab plane and 83.2 along c, with a harmonic mean of 29.4."]}, "run_times": {"this_property": ["r²SCAN single point with band energies (14 atoms, 256 k-points, bands at 51 k-points): 18 s on 4 vCPUs (AMD EPYC).", "r²SCAN single point with band energies, 9 runs (14 atoms, 256 k-points): from 15 s (bands at 132 k-points) to 39 s (bands at 721 k-points) on 16 vCPUs (AMD EPYC), summing to 3.5 min.", "BoltzTraP2, band interpolation and Boltzmann transport, 5 runs (14 atoms, 8 bands): from 3 s (51 irreducible k-points) to 25 s (1,872 irreducible k-points) on 4 vCPUs (AMD EPYC), summing to 40 s.", "Together these used 60 vCPU-minutes."]}}